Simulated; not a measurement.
{"formula": "RbMnCl3", "space_group": "P6_3/mmc", "property": "magnetic ground state among collinear orders", "method": {"name": "r²SCAN+U+rVV10 (U = 1.7 eV on Mn)", "program": "dft", "known_error": "On oxides and halides with a U in our tests, it told rightly whether a magnet has a net moment or is an antiferromagnet in 158 of 184, missed measured ordered moments by 0.3 μB on average, and gave an order to 10 of 11 that really have none. Its competing phases and elements may have used any of our builds. Put on one zero, their energies agreed within 0.13 meV per atom in nine of ten, but about one magnetic run in fifty ended in another state."}, "notes": ["The moments are spins alone, and a site's is that within a sphere whose radius is about 0.4 of its atom's shortest bond.", "A label such as Mn1 counts that element's sites, in the structure's order.", "In our tests on five chlorides and bromides, the gap in r²SCAN with a U was up to 1.5 eV too narrow."], "caution": "Some of these results are doubtful; see the notes after them.", "structure": {"cell": {"a": 7.115, "c": 17.742}, "sites": [["Rb", "2b", 0, 0, 0.25], ["Rb", "4f", "1/3", "2/3", 0.086], ["Mn", "2a", 0, 0, 0], ["Mn", "4f", "1/3", "2/3", 0.6614], ["Cl", "6h", 0.5042, 0.0084, 0.25], ["Cl", "12k", 0.1659, 0.3318, 0.5821]], "relaxed_in": "r²SCAN+U+rVV10 (U = 1.7 eV on Mn)", "starting_structure": "a calculated one from the Materials Project"}, "values": {"magnetic_order": "antiferromagnetic", "kind_of_order_is_decided_in_this_method": true, "net_moment_μB_per_formula_unit": 0.0, "site_moments_μB": {"Mn1": [4.44, -4.44], "Mn2": [4.44, -4.44]}, "list_of_orders": [{"order": "the ground state's order (spins opposed in all of the Mn2–Mn2 pairs at 3.15 Å, all of the Mn1–Mn2 pairs at 5.01 Å and none at 7.28 Å)", "energy_meV_per_magnetic_atom": -38}, {"order": "spins opposed in none of the Mn2–Mn2 pairs at 3.15 Å, all of the Mn1–Mn2 pairs at 5.01 Å and all at 7.28 Å", "energy_meV_per_magnetic_atom": -31}, {"order": "spins opposed in all of the Mn2–Mn2 pairs at 3.15 Å, 2/3 of the Mn1–Mn2 pairs at 5.01 Å and 1/3 at 7.28 Å", "energy_meV_per_magnetic_atom": -30}, {"order": "parallel spins", "energy_meV_per_magnetic_atom": 0}]}, "ground_state": {"method": "r²SCAN+U+rVV10", "program": "dft", "energy_above_hull_meV_per_atom": 0}, "notes_on_the_results": {"notes": ["By their coarse meshes of k-points, the list's energies can be several meV off.", "Spins are opposed in all of the Mn2–Mn2 pairs at 3.15 Å. The spins form alternating (001) layers, 2.9 to 3.1 Å apart. The pairs that Cl bridges at over 140° are Mn–Cl–Mn at 5.01 Å (179°), all opposed.", "This is the lowest state found from 16 collinear starts. The list's distances and energies, per Mn, are from rougher runs with fewer k-points, on the structure relaxed from parallel spins. With the full k-points, and relaxed only where that promised a gain, this state lies 38 meV per Mn below parallel spins. Relaxing this order promised next to no gain, so its structure is the one to which the parallel start relaxed. The list leaves out further states, from −27 up."]}}